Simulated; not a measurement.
{"formula": "C15H11I2MnN3", "space_group": "C2/c", "property": "relaxed structure and formation energy", "method": {"name": "r²SCAN+rVV10", "program": "dft", "known_error": "On molecular and organic crystals with hydrogen in our tests, none with a Hubbard U, it put 14 formation energies 0.1 eV per atom below their measured enthalpies, and made volumes 5% too small, on average. Its competing phases and elements may have used any of our builds. Put on one zero, their energies agreed within 0.13 meV per atom in nine of ten, but about one magnetic run in fifty ended in another state."}, "notes": ["DFT took every step of the relaxation. No distortion of lower symmetry was looked for, except any that an order of spins or orbitals brings, so the crystal may be unstable against one.", "The values with spin–orbit coupling rest on a further run, with no atom moved and the spins started along c. All the others leave it out.", "The hull is built from a list of measured and predicted phases of these elements, in the same method. Most of those were relaxed by a learned potential and then loosely by DFT, which in a few left the potential's cell as it was.", "In our tests the cohesive energies of 22 transition metals missed by 0.4 eV per atom on average, and a compound carries its elements' errors in proportion.", "The formation energy leaves out zero-point energy, which matters with so much hydrogen.", "The cohesive energy is relative to free atoms, and not to free molecules.", "An organic compound can lie far above the hull and still keep, since its bonds change only over high barriers.", "The groups are judged by their atoms' distances, and leave out bonds to metals.", "A label such as C1 counts that element's sites, in the structure's order.", "Our list of phases has no other structure of this formula, so none was compared.", "Without a U, the gap in r²SCAN+rVV10 of a compound with moments on an open d shell can be several times too narrow.", "r²SCAN+rVV10 can choose the wrong magnetic order, or give one to a crystal that really has none."], "caution": "Some of these results are doubtful; see the notes after them.", "values": {"formation_energy_eV_per_atom": -0.083, "energy_above_hull_meV_per_atom": 183, "cohesive_energy_eV_per_atom": 5.15, "band_gap_eV": 1.36, "gap_is_direct": true, "least_direct_gap_eV": 1.36, "density_g_per_cm3": 2.31, "volume_Å3_per_atom": 12.16, "magnetic_order": "antiferromagnetic", "kind_of_order_is_decided_in_this_method": false, "net_moment_μB_per_formula_unit": 0.0, "formation_energy_with_spin_orbit_eV_per_atom": -0.081, "band_gap_with_spin_orbit_eV": 1.34, "covalent_groups_of_non_metals_per_formula_unit": {"C15H11N3": 1}, "dimensions_of_bonding": 0, "is_polar": false, "nearest_neighbours_Å": {"C–H": 1.08, "C–N": 1.33, "Mn–N": 2.18, "Mn–I": 2.7}, "neighbours": {"Mn": "3 N (1 at 2.18 and 2 at 2.21 Å) and 2 I at 2.70 Å", "C1, C3, C6, C7 and C8": "1 H at 1.08 to 1.09 Å and 2 C at 1.39 Å (C–C–C 118 to 120°)", "C2 and C4": "1 N at 1.34 to 1.35 Å and 2 C at 1.39 to 1.48 Å", "C5": "1 H at 1.09 Å, 1 N at 1.33 Å and 1 C at 1.39 Å (N–C–C 122°)", "N1 and N2": "2 C at 1.33 to 1.35 Å (119 to 121° apart) and 1 Mn at 2.18 to 2.21 Å", "H1, H2, H3, H4, H5 and H6": "1 C at 1.08 to 1.09 Å", "I": "1 Mn at 2.70 Å"}, "lowest_mixture_of_other_formulas": [{"formula": "C", "share_of_atoms": 0.453}, {"formula": "Mn(NH3)2I2", "space_group": "C2", "share_of_atoms": 0.344, "formation_energy_eV_per_atom": -0.583, "structure_is_by_analogy": true}, {"formula": "NH3", "space_group": "P2_13", "share_of_atoms": 0.125, "formation_energy_eV_per_atom": -0.365, "structure_is_from": "the Materials Project"}, {"formula": "CH4", "space_group": "I-43m", "share_of_atoms": 0.078, "formation_energy_eV_per_atom": -0.258, "structure_is_from": "the Materials Project"}], "energy_above_that_mixture_meV_per_atom": 183}, "structure": {"cell": {"a": 17.083, "b": 9.733, "c": 11.745, "beta": 127.15}, "sites": [["Mn", "4e", 0, 0.2388, 0.25], ["C", "4e", 0, 0.7329, 0.25], ["C", "8f", 0.0492, 0.0526, 0.712], ["C", "8f", 0.0502, 0.1958, 0.7098], ["C", "8f", 0.1001, 0.0362, 0.1736], ["C", "8f", 0.1338, 0.2604, 0.1506], ["C", "8f", 0.1542, 0.0145, 0.6298], ["C", "8f", 0.1892, 0.2176, 0.1066], ["C", "8f", 0.1994, 0.0778, 0.0961], ["N", "4e", 0, 0.0152, 0.25], ["N", "8f", 0.0903, 0.1723, 0.1831], ["H", "4e", 0, 0.6216, 0.25], ["H", "8f", 0.088, 0.2511, 0.676], ["H", "8f", 0.1225, 0.3687, 0.1583], ["H", "8f", 0.1605, 0.124, 0.6203], ["H", "8f", 0.2221, 0.2939, 0.0802], ["H", "8f", 0.2422, 0.0391, 0.0627], ["I", "8f", 0.1293, 0.3938, 0.4808]], "relaxed_in": "r²SCAN+rVV10", "before_relaxation": {"source": "a measured one from the Crystallography Open Database", "space_group": "C2/c", "cell": {"a": 17.43, "b": 9.824, "c": 11.928, "beta": 125.95}, "sites": [["Mn", "4e", 0, 0.2422, 0.25], ["C", "4e", 0, 0.7372, 0.25], ["C", "8f", 0.0486, 0.0502, 0.7111], ["C", "8f", 0.0496, 0.1912, 0.71], ["C", "8f", 0.0982, 0.0384, 0.1714], ["C", "8f", 0.1321, 0.2593, 0.1465], ["C", "8f", 0.1515, 0.0121, 0.6313], ["C", "8f", 0.1871, 0.2149, 0.1049], ["C", "8f", 0.1958, 0.0782, 0.0944], ["N", "4e", 0, 0.0149, 0.25], ["N", "8f", 0.0888, 0.1725, 0.1815], ["H", "4e", 0, 0.6426, 0.25], ["H", "8f", 0.0828, 0.2376, 0.6829], ["H", "8f", 0.1246, 0.3525, 0.1507], ["H", "8f", 0.1585, 0.1056, 0.6284], ["H", "8f", 0.2175, 0.277, 0.0845], ["H", "8f", 0.2304, 0.0454, 0.0634], ["I", "8f", 0.1284, 0.3923, 0.4769]]}}, "measured": ["Measured at 298 K: a = 17.430 Å, b = 9.824 Å, c = 11.928 Å and β = 125.95° (Inorganic Chemistry, 2004; COD 4311708). The relaxed volume is 5.9% smaller. In the measured cell, the relaxed fractional coordinates put every atom but H within 0.07 Å of its measured place, and every H within 0.22 Å. A measured place of H is often rough, above all where it was found with X-rays, which hardly see H and put it too near the atom that it is bonded to."], "notes_on_the_results": {"notes": ["The lowest orders that were compared lie within 1 meV per magnetic atom of each other, so in this method the crystal would order only below about 10 K, if at all, unless other pairs of spins couple more strongly.", "Its volume ends 6% smaller than in the measured structure from which it began. The calculation leaves out thermal and zero-point expansion.", "The strongest bonds, judged by their lengths, form separate MnC₁₅N₃H₁₁I₂ groups, and the shortest contact between those is H–H at 2.66 Å. Between atoms other than H it is C–C at 3.43 Å.", "Started from a learned potential's guess instead, DFT ends with 38 of the 64 atoms over 0.15 Å from the places that are given, by up to 0.35 Å for H, in a cell that is strained by up to 3%, and with other spins. That is 1068 meV higher for all 64 atoms together, or 17 meV per atom.", "The formation energy is relative to antiferromagnetic δ-Mn (lower in r²SCAN+rVV10 than its usual form), graphite, N₂ molecules, H₂ molecules and solid I₂.", "The magnetic order is undecided, since the lowest states are too close to rank with confidence.", "The gap depends on the order: in r²SCAN+rVV10 and on the same k-points, another state, with a net moment of 5.0 μB per formula unit, has a gap that is 0.11 eV narrower.", "The band gap is direct, at the zone-boundary point k = (1, 0, 0). The valence bands are as high at the zone-boundary point k = (0.5, 0.5, −0.5), to within 0.01 eV. Here k is in the reciprocal axes of the conventional cell."]}, "run_times": {"relaxation_and_ground_state": ["The learned potential PET-OMat, first guess at the structure, which DFT may not use (64 atoms): 25 s on 4 vCPUs (Intel Xeon).", "r²SCAN+rVV10 single point, 26 runs: from 9 s (64 atoms, 18 k-points, spin-polarised, light settings) to 91 s (64 atoms, 4×4×4 k-mesh, spin-polarised) on 16 vCPUs, summing to 14 min.", "r²SCAN+rVV10 relaxation, 9 runs (spin-polarised): from 24 s (64 atoms, 3×3×3 k-mesh, 2 steps) to 5.2 min (128 atoms, 32 k-points, 5 steps) on 16 vCPUs (Intel Xeon), summing to 15 min.", "r²SCAN+rVV10 single point with band energies, 3 runs (64 atoms, spin-polarised): from 34 s (2×2×2 k-mesh, bands at 12 k-points) to 4.4 min (60 k-points, bands at 53 k-points) on 16 vCPUs (Intel Xeon), summing to 8.7 min.", "r²SCAN+rVV10+SOC single point with band energies (64 atoms, 2×2×2 k-mesh, bands at 12 k-points): 78 s on 16 vCPUs (Intel Xeon).", "Together these used 10 vCPU-hours."]}}